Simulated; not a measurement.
{"formula": "Cu2CoF6", "space_group": "P-1", "property": "relaxed structure and formation energy", "method": {"name": "r²SCAN+U (U = 3 eV on Cu and 2.3 eV on Co)", "program": "dft", "known_error": "On oxides, oxysalts and halides of mono- and divalent Cu in our tests, each left out of the fit of its elements' energies, it missed measured formation enthalpies by 0.02 eV per atom on average. Its competing phases and elements may have used any of our builds. Put on one zero, their energies agreed within 0.13 meV per atom in nine of ten, but about one magnetic run in fifty ended in another state."}, "notes": ["A learned potential took the relaxation's first steps, and DFT finished it. No distortion of lower symmetry was looked for, except any that an order of spins or orbitals brings, so the crystal may be unstable against one.", "The hull is built from a list of measured and predicted phases of these elements, in the same method. Most of those were relaxed by a learned potential and then loosely by DFT, which in a few left the potential's cell as it was.", "The energies of the metals with a U, and of O₂, F₂ and Cl₂, each have a shift that is fitted to measured formation enthalpies.", "In our tests on fluorides of Cr and Co, the method favoured the metal's higher valence by about 0.2 eV per metal atom, which bears on the energy above the hull.", "A label such as Cu1 counts that element's sites, in the structure's order.", "The formation energy is relative to Cu's fitted energy, Co's fitted energy and F₂'s fitted energy.", "Our list of phases has no other structure of this formula, so none was compared.", "Its gap is called direct or indirect in the zone of the magnetic cell, which is twice as large as the crystal's primitive cell and folds its bands.", "In our tests on five chlorides and bromides, the gap in r²SCAN with a U was up to 1.5 eV too narrow. We have tested no fluoride, whose gap may be several eV too narrow.", "r²SCAN+U can choose the wrong magnetic order, or give one to a crystal that really has none.", "Where Cu is beyond divalent, the gap and the moments can be false: r²SCAN with a U gave both to LaCuO₃, whose films are paramagnetic metals (Wang et al., arXiv:2504.07369, 2025).", "With a U, an order of the d orbitals can distort a crystal far more than it really does."], "caution": "Some of these results are doubtful; see the notes after them.", "values": {"formation_energy_eV_per_atom": -1.953, "energy_above_hull_meV_per_atom": 87, "band_gap_eV": 1.77, "gap_is_direct": true, "least_direct_gap_eV": 1.77, "density_g_per_cm3": 4.75, "volume_Å3_per_atom": 11.66, "magnetic_order": "antiferromagnetic", "kind_of_order_is_decided_in_this_method": false, "net_moment_μB_per_formula_unit": 0.0, "dimensions_of_bonding": 3, "is_polar": false, "nearest_neighbours_Å": {"Cu–F": 1.84, "Co–F": 1.97}, "neighbours": {"Cu1 and Cu2": "6 F (4 at 1.84 to 1.97 and 2 at 2.43 to 2.57 Å) [CuF₆ octahedron, uneven bonds, angles 77 to 111°; 1 more F at 2.93 to 2.96 Å]", "Co": "6 F at 1.97 to 2.13 Å [CoF₆ octahedron, angles 81 to 102°]", "F1 and F6": "4 Cu (2 at 1.93 to 1.97 and 2 at 2.43 to 2.57 Å, the nearest two 103° apart)", "F2 and F5": "1 Cu at 1.84 Å and 1 Co at 1.97 to 1.98 Å (Cu–F–Co 134°)", "F3 and F4": "1 Cu at 1.93 Å and 2 Co at 2.03 to 2.13 Å"}, "shortest_distances_of_other_pairs_Å": {"Cu–Cu": 3.05, "Co–Co": 3.15, "Cu–Co": 3.52}, "lowest_mixture_of_other_formulas": [{"formula": "CuF2", "space_group": "P2_1/c", "share_of_atoms": 0.667, "formation_energy_eV_per_atom": -1.878, "structure_is_from": "the Materials Project"}, {"formula": "CoF2", "space_group": "P4_2/mnm", "share_of_atoms": 0.333, "formation_energy_eV_per_atom": -2.363, "structure_is_from": "the Materials Project"}], "energy_above_that_mixture_meV_per_atom": 87}, "structure": {"cell": {"a": 4.955, "b": 6.749, "c": 6.757, "alpha": 98.56, "beta": 102.58, "gamma": 103.27}, "sites": [["Cu", "2i", 0.1051, 0.0406, 0.2366], ["Cu", "2i", 0.3896, 0.7636, 0.9577], ["Co", "2i", 0.2541, 0.5975, 0.4043], ["F", "2i", 0.0709, 0.1859, 0.0105], ["F", "2i", 0.1398, 0.8609, 0.4148], ["F", "2i", 0.1653, 0.5813, 0.6971], ["F", "2i", 0.3347, 0.3022, 0.4174], ["F", "2i", 0.3563, 0.5848, 0.1372], ["F", "2i", 0.4268, 0.9913, 0.8136]], "relaxed_in": "r²SCAN+U (U = 3 eV on Cu and 2.3 eV on Co)", "before_relaxation": {"source": "a calculated one from the Alexandria database", "space_group": "C2/c", "cell": {"a": 8.939, "b": 10.217, "c": 5.178, "beta": 110.64}, "sites": [["Cu", "8f", 0.1372, 0.0974, 0.1186], ["Co", "4e", 0, 0.4061, 0.25], ["F", "8f", 0.0971, 0.0904, 0.5689], ["F", "8f", 0.1364, 0.4389, 0.6618], ["F", "8f", 0.1409, 0.2797, 0.1579]]}}, "notes_on_the_results": {"notes": ["The crystal's structure is within 0.1 Å of space group C2/c.", "The crystal's relaxation began in space group C2/c with 18 atoms in the primitive cell, and didn't keep that symmetry.", "Through its 6 F, each Cu shares edges with 5 Cu, and corners with 2 Cu (Cu–F–Cu 164°) and 3 Co. Through its 6 F, Co shares edges with 2 Co, and corners with 6 Cu.", "The magnetic order is undecided, since the lowest states are too close to rank with confidence.", "Occupations of the d shells' natural orbitals, out of 1 for each spin, with U = 2.3 eV on Co and 3 eV on Cu: Cu1, majority 1.00 × 2, 0.99 × 3 and minority 1.00 × 2, 0.99 × 2, 0.23; Cu2, majority 1.00 × 2, 0.99 × 3 and minority 1.00 × 2, 0.99 × 2, 0.23; Co, majority 1.00 × 3, 0.99 × 2 and minority 1.00 × 2, 0.09, 0.08, 0.03.", "The electrons with a U may settle in several states, and this is the lowest that a search found in this cell. The orbitals with a U have less symmetry than the starting structure, and the atoms were free to follow."]}, "run_times": {"relaxation_and_ground_state": ["The learned potential PET-OMat, first guess at the structure, which DFT may not use (18 atoms): 13 s on 4 vCPUs (AMD EPYC).", "r²SCAN+U single point, 9 runs (18 atoms): from 10 s (45 k-points, light settings) to 27 s (60 k-points, spin-polarised, light settings) on 4 vCPUs (AMD EPYC), summing to 2.9 min.", "r²SCAN+U single point, 20 runs (spin-polarised): from 10 s (36 atoms, 24 k-points, light settings) to 4.9 min (36 atoms, 112 k-points) on 16 vCPUs, summing to 16 min.", "r²SCAN+U search for the lowest filling of the orbitals, 2 runs (spin-polarised, light settings): 2.6 min (18 atoms, 12 k-points) and 5.8 min (36 atoms, 8 k-points) on 4 vCPUs (AMD EPYC).", "r²SCAN+U relaxation, 4 runs (spin-polarised): from 15 s (18 atoms, 45 k-points, 6 steps) to 1.8 min (36 atoms, 30 k-points, 6 steps) on 16 vCPUs (AMD EPYC), summing to 2.8 min.", "r²SCAN+U single point, 2 runs (36 atoms, 40 k-points, spin-polarised, light settings): 38 to 45 s each on 16 vCPUs (AMD EPYC).", "r²SCAN+U single point with band energies, 2 runs (36 atoms, 112 k-points, spin-polarised): 65 s (bands at 53 k-points) and 2.8 min (bands at 115 k-points) on 16 vCPUs (AMD EPYC).", "Together these used 7.3 vCPU-hours."]}}